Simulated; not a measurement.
{"formula": "BaPdPtO6", "space_group": "P312", "property": "altermagnetism and spin splitting", "method": {"name": "r²SCAN", "program": "dft", "known_error": "Its classing of a given order agreed with a second analysis for all 137 antiferromagnets in our tests, so it is as sure as the calculated order and structure."}, "notes": ["These values belong to the calculated collinear order, which may well not be the real one, and another order would have others.", "The values leave out spin–orbit coupling.", "The remaining notes are on the crystal's structure and ground state.", "With spin–orbit coupling a gap in r²SCAN is usually too narrow, so it needn't be nearer the real one than the gap without.", "The magnetic orders were compared without spin–orbit coupling, which is strong on Pt, and can change which is lowest.", "r²SCAN can choose the wrong magnetic order, or give one to a crystal that really has none."], "caution": "The crystal's structure or ground state is in some doubt; see the notes after the results.", "values": {"is_altermagnet": false, "largest_spin_moment_within_a_sphere_μB": 0.45}, "structure": {"cell": {"a": 5.233, "c": 5.756}, "sites": [["Ba", "1a", 0, 0, 0], ["Pd", "1d", "1/3", "2/3", 0.5], ["Pt", "1f", "2/3", "1/3", 0.5], ["O", "6l", 0.3798, 0.0034, 0.6896]], "relaxed_in": "r²SCAN", "starting_structure": "a calculated one from the Alexandria database"}, "ground_state": {"method": "r²SCAN", "program": "dft", "energy_above_hull_meV_per_atom": 85, "magnetic_order": "antiferromagnetic"}, "notes_on_the_results": {"notes": ["In the calculated order, spins are parallel out to 5.23 Å, and opposed in all of the Pt–Pt pairs at 5.76 Å and in all at 7.78 Å. The real crystal's pattern can be another.", "It isn't an altermagnet, since a translation takes one spin's atoms to the other's, which makes the two spins' bands the same at every k-point. None of the orders that were searched is one.", "The remaining notes are on the crystal's structure and ground state.", "Without a U, the gap in r²SCAN of a compound with moments on an open d shell can be several times too narrow."]}}